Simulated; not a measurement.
{"formula": "In(NH3)(NH2)F2", "space_group": "P2_1/c", "property": "one free layer's structure and bands, and the energy to peel it off the crystal", "method": {"name": "r²SCAN+rVV10, with HSE06 for the gap that is marked so", "program": "dft", "known_error": "In our tests its exfoliation energies lay within the wide scatter of measurements for three crystals and 35% under the one measurement for a fourth, the gaps of 11 monolayers were on average a fifth narrower than tunnelling spectra give on a substrate (which itself narrows them), and the ionisation energies of three dichalcogenides were within 0.15 eV of the usual values on a substrate, so that with the narrow gaps their affinities came out 0.4 to 0.6 eV too large, while wide-gap BN's ionisation energy was 1.5 eV too small. Those tests were all without HSE06."}, "notes": ["The layers touch through hydrogen atoms and may be held by hydrogen bonds, which hold none of the crystals in our tests.", "The layer's values leave out spin–orbit coupling.", "The shortest contact between the crystal's layers is H–F.", "The layer was relaxed with about 14 Å of vacuum between its images, keeping its symmetry, and wasn't tested for distortions or unstable vibrations. Its cell is converged to about 0.3% by its stress, with any steps made between relaxations in fixed cells.", "The space group and the ground state are the bulk crystal's, as are the sizes of the errors in the later notes, though their warnings about the method hold for the layer too.", "The remaining notes are on the crystal's structure and ground state.", "The gap in r²SCAN+rVV10 is typically 20 to 30% too narrow, by our tests."], "caution": "Some of these results are doubtful; see the notes after them.", "values": {"exfoliation_energy_meV_per_Å2": 28.0, "exfoliation_energy_meV_per_atom": 45, "layer_band_gap_eV": 4.54, "layer_gap_is_direct": true, "layer_valence_top_at": "Γ", "layer_conduction_bottom_at": "Γ", "layer_band_gap_hse06_eV": 5.45, "layer_ionisation_energy_eV": 6.35, "layer_electron_affinity_eV": 1.81, "layer_magnetic_order": "none", "layer_thickness_between_outermost_nuclei_Å": 4.92, "layer_strain_when_freed_percent": {"least": -2.0, "greatest": 0.5}, "layer_spacing_in_the_crystal_Å": 5.4, "shortest_contact_between_layers_Å": 1.99}, "structure": {"free_layer": {"layer_group_in_its_standard_setting": "p2_1/b11", "cell": {"a": 5.412, "b": 11.821, "gamma": 90.0}, "columns": ["element", "x", "y", "height_Å"], "atoms": [["In", 0.59, 0.1403, -0.052], ["In", 0.91, 0.6403, -0.052], ["In", 0.09, 0.3597, 0.052], ["In", 0.41, 0.8597, 0.052], ["N", 0.1832, 0.919, -1.719], ["N", 0.3168, 0.419, -1.719], ["N", 0.608, 0.7278, -1.028], ["N", 0.892, 0.2278, -1.028], ["N", 0.108, 0.7722, 1.028], ["N", 0.392, 0.2722, 1.028], ["N", 0.6832, 0.581, 1.719], ["N", 0.8168, 0.081, 1.719], ["H", 0.1796, 0.8604, -2.459], ["H", 0.3204, 0.3604, -2.459], ["H", 0.2404, 0.4932, -2.047], ["H", 0.2596, 0.9932, -2.047], ["H", 0.6796, 0.7628, -1.873], ["H", 0.8204, 0.2628, -1.873], ["H", 0.0052, 0.9362, -1.437], ["H", 0.4948, 0.4362, -1.437], ["H", 0.0283, 0.1744, -1.352], ["H", 0.4717, 0.6744, -1.352], ["H", 0.5283, 0.3256, 1.352], ["H", 0.9717, 0.8256, 1.352], ["H", 0.5052, 0.5638, 1.437], ["H", 0.9948, 0.0638, 1.437], ["H", 0.1796, 0.7372, 1.873], ["H", 0.3204, 0.2372, 1.873], ["H", 0.7404, 0.0068, 2.047], ["H", 0.7596, 0.5068, 2.047], ["H", 0.6796, 0.6396, 2.459], ["H", 0.8204, 0.1396, 2.459], ["F", 0.1313, 0.6479, -1.756], ["F", 0.3687, 0.1479, -1.756], ["F", 0.6952, 0.9732, -0.768], ["F", 0.8048, 0.4732, -0.768], ["F", 0.1952, 0.5268, 0.768], ["F", 0.3048, 0.0268, 0.768], ["F", 0.6313, 0.8521, 1.756], ["F", 0.8687, 0.3521, 1.756]], "relaxed_in": "r²SCAN+rVV10"}, "bulk_crystal": {"cell": {"a": 7.685, "b": 5.384, "c": 10.854, "beta": 128.69}, "sites": [["In", "4e", 0.2159, 0.0711, 0.3556], ["N", "4e", 0.0192, 0.1413, 0.858], ["N", "4e", 0.3587, 0.1737, 0.7765], ["H", "4e", 0.0604, 0.7175, 0.6029], ["H", "4e", 0.1219, 0.0071, 0.9385], ["H", "4e", 0.2662, 0.1343, 0.6594], ["H", "4e", 0.3954, 0.006, 0.8325], ["H", "4e", 0.4917, 0.754, 0.1843], ["F", "4e", 0.1848, 0.6546, 0.0005], ["F", "4e", 0.4753, 0.6916, 0.9145]], "relaxed_in": "r²SCAN+rVV10", "starting_structure": "a calculated one from the Materials Project"}}, "ground_state": {"method": "r²SCAN+rVV10", "program": "dft", "energy_above_hull_meV_per_atom": 0, "magnetic_order": "none"}, "notes_on_the_results": {"notes": ["Where the edges lie is less sure than the gap, since other valleys may come close.", "In HSE06, by the DFT code, at the same positions and without spin–orbit coupling, the layer's gap is 5.45 eV, direct or nearly so. The crystal's gap in HSE06 is 5.32 eV."]}, "run_times": {"this_property": ["r²SCAN+rVV10 single point, 10 runs (40 atoms): from 5 s (50 k-points) to 12 s (10 k-points, cell with vacuum) on 16 vCPUs (AMD EPYC), summing to 88 s.", "r²SCAN+rVV10 relaxation in a fixed cell, 6 runs (40 atoms): from 14 s (10 k-points, cell with vacuum, 5 steps) to 25 s (10 k-points, cell with vacuum, 10 steps) on 16 vCPUs (AMD EPYC), summing to 1.9 min.", "r²SCAN+rVV10 single point with band energies, 2 runs (40 atoms, 10 k-points, cell with vacuum): 19 s (bands at 30 k-points) and 20 s (bands at 12 k-points) on 16 vCPUs (AMD EPYC).", "HSE06 single point with band energies (40 atoms, 4 k-points, bands at 1 k-point, cell with vacuum): 26 s on 32 vCPUs (AMD EPYC).", "HSE06 single point (40 atoms, 18 k-points): 17 s on 16 vCPUs (AMD EPYC).", "Together these used 82 vCPU-minutes."]}}